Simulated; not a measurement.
{"formula": "InCrVF6", "space_group": "P312", "property": "lattice thermal conductivity", "of": {"temperature_K": 300}, "method": {"name": "the phonons' Boltzmann equation with three-phonon, four-phonon and isotope scattering but none by spins, and wave-like tunnelling between branches, on forces from r²SCAN+U", "program": "The DFT code, phono3py 4.13 and FourPhonon 1.3, with our own scripts for the force constants", "known_error": "In our test of r²SCAN near 300 K on 44 crystals that are bonded in three dimensions, it lay typically 13% above single crystals' measured values and 50% above polycrystals', and one in ten was off by a factor of 2. None of those was a metal or a magnet, or held hydrogen."}, "notes": ["The crystal is taken as perfectly ordered, and any mixing of its elements on one kind of site, as in a solid solution, would usually lower the conductivity, and greatly if their masses differ widely.", "The conductivity is a mean over directions, for the perfect lattice as it is at 0 K, whether or not that survives to this temperature.", "The force constants were fitted to the forces in 158 randomly displaced supercells, with Born charges found by perturbation theory with PBEsol+U, on the crystal as relaxed in that, with a U of 2.8 eV on Cr and 2.4 eV on V.", "The forces are those of the ferromagnetic state that was calculated, at 0 K. Heat that the spins carry is left out, and so is their scattering of phonons. That scattering would lower the lattice's part, above all where the spins are disordered. In our test at 300 K, MnF₂, MnO and MnTe, and NiO and Fe₂O₃ with a U, came out at 0.7 to 1.4 times their measured conductivities, but Cr₂O₃ at 3.4 times.", "The strongest bonds set the cubic forces' share, which says little of a loosely held atom.", "The carriers' medians are weighted by the heat that each mode carries, and that of the free path needn't be the product of the other two. These medians follow whichever modes still carry the heat, so more scattering can raise them.", "The carriers' speed along a direction is only its part that way, and the figures that name no direction are of the mean.", "Branches are counted from the lowest at each wavevector.", "The phonons' mesh has 1,089 wavevectors, and a listed mode's share of the heat is that of all its equivalent wavevectors together. The modes nearest Γ also stand for the longer waves that the mesh misses, so their shares, and those of the lowest frequencies, depend on the mesh. The four-phonon rates are sampled at random, so the lifetime and share of a mode that is scattered mostly that way can be far off.", "Tunnelling between branches is in the conductivity, and is left out of the shares of the heat and of the medians.", "The heat capacity and the diffusivity too are the vibrations' alone.", "Wavevectors q are in the reciprocal axes of the conventional cell.", "The remaining notes are on the crystal's structure and ground state.", "In our tests on five chlorides and bromides, the gap in r²SCAN with a U was up to 1.5 eV too narrow. We have tested no fluoride, whose gap may be several eV too narrow.", "r²SCAN+U can choose the wrong magnetic order, or give one to a crystal that really has none."], "caution": "The crystal's structure or ground state is in some doubt; see the notes after the results.", "values": {"conductivity_W_per_m_K": 1.4, "conductivity_by_axis_W_per_m_K": {"a": 1.8, "b": 1.8, "c": 0.54}, "isotopically_pure_conductivity_W_per_m_K": 1.4, "conductivity_in_100_nm_grains_W_per_m_K": 1.3, "conductivity_by_axis_within_one_100_nm_grain_W_per_m_K": {"a": 1.7, "b": 1.7, "c": 0.5}, "frequency_below_which_heat_is_carried_in_100_nm_grains_cm-1": {"50%": 112, "90%": 275}, "percent_of_heat_by_the_lowest_three_branches_in_100_nm_grains": 31, "lattice_thermal_diffusivity_mm2_per_s": 0.65, "isochoric_heat_capacity_MJ_per_m3_K": 2.15, "heat_carriers": {"median_free_path_nm": 3.0, "median_speed_km_per_s": 1.8, "median_lifetime_ps": 1.6, "percent_of_heat_capacity_that_carries_half_the_heat": 7.2}, "heat_carriers_along_the_best_direction": {"median_speed_km_per_s": 1.5, "median_lifetime_ps": 1.6, "percent_of_heat_capacity_that_carries_half_the_heat": 4.3}, "heat_carriers_along_the_worst_direction": {"median_speed_km_per_s": 1.1, "median_lifetime_ps": 3.7, "percent_of_heat_capacity_that_carries_half_the_heat": 0.77}, "frequency_below_which_heat_is_carried_cm-1": {"50%": 105, "90%": 273}, "percent_of_heat_by_frequency_cm-1": {"0 to 50": 33, "50 to 100": 15, "100 to 150": 15, "150 to 200": 14, "200 to 250": 8, "250 to 300": 8, "300 to 350": 2, "over 350": 5}, "percent_of_heat_by_branch": {"1": 11, "2": 15, "3": 9, "4": 2, "5": 4, "6": 10, "7 to 27": 50}, "modes_that_carry_the_most_heat": [{"branch": 3, "at": "q = (1/11, 0, 0)", "equivalent_wavevectors": 6, "frequency_cm-1": 29, "speed_km_per_s": 4.2, "lifetime_ps": 8.7, "percent_of_heat": 3.5}, {"branch": 2, "at": "q = (1/11, 0, 0)", "equivalent_wavevectors": 6, "frequency_cm-1": 14, "speed_km_per_s": 2.0, "lifetime_ps": 23, "percent_of_heat": 2.2}, {"branch": 2, "at": "q = (1/11, 0, 1/9)", "equivalent_wavevectors": 12, "frequency_cm-1": 18, "speed_km_per_s": 1.9, "lifetime_ps": 13, "percent_of_heat": 2.0}, {"branch": 1, "at": "q = (1/11, 0, 1/9)", "equivalent_wavevectors": 12, "frequency_cm-1": 16, "speed_km_per_s": 2.0, "lifetime_ps": 12, "percent_of_heat": 2.0}, {"branch": 3, "at": "q = (1/11, 0, 1/9)", "equivalent_wavevectors": 12, "frequency_cm-1": 33, "speed_km_per_s": 3.5, "lifetime_ps": 3.5, "percent_of_heat": 1.8}, {"branch": 2, "at": "q = (1/11, 1/11, 0)", "equivalent_wavevectors": 6, "frequency_cm-1": 23, "speed_km_per_s": 2.0, "lifetime_ps": 20, "percent_of_heat": 1.4}, {"branch": 2, "at": "q = (2/11, −1/11, 1/9)", "equivalent_wavevectors": 6, "frequency_cm-1": 23, "speed_km_per_s": 1.8, "lifetime_ps": 14, "percent_of_heat": 0.8}, {"branch": 3, "at": "q = (1/11, 1/11, 0)", "equivalent_wavevectors": 6, "frequency_cm-1": 46, "speed_km_per_s": 2.8, "lifetime_ps": 5.3, "percent_of_heat": 0.7}], "heat_capacity_weighted_anharmonic_linewidth_percent_of_frequency": 3.4, "that_linewidth_without_four_phonon_scattering_percent": 1.8, "cubic_forces_at_classical_thermal_displacements_percent_of_harmonic": 20, "four_phonon_percent_of_heat_carrying_phonons_scattering": 28, "tunnelling_percent_of_conductivity": 15}, "structure": {"cell": {"a": 5.359, "c": 5.927}, "sites": [["In", "1a", 0, 0, 0], ["Cr", "1d", "1/3", "2/3", 0.5], ["V", "1f", "2/3", "1/3", 0.5], ["F", "6l", 0.0229, 0.3783, 0.3214]], "relaxed_in": "r²SCAN+U (U = 1 eV on Cr and 1 eV on V)", "starting_structure": "a calculated one from the Alexandria database"}, "ground_state": {"method": "r²SCAN+U", "program": "dft", "energy_above_hull_meV_per_atom": 43, "magnetic_order": "ferromagnetic", "kind_of_order_is_decided_in_this_method": false}, "notes_on_the_results": {"notes": ["The conductivity would be 48% higher without four-phonon scattering, and unchanged in the relaxation-time approximation.", "Our own correction for the longest sound waves, which phono3py's mesh samples poorly, gives 5% of the conductivity.", "The grains' walls are taken to scatter every phonon. The conductivity in grains includes 0.20 W/(m K) of tunnelling, which was calculated again with the walls' scattering added to the modes' widths. The values by axis within one grain include tunnelling.", "Tunnelling isn't calculated again for the mean values without four-phonon scattering and with one isotope of each element, but is held at 0.20 W/(m K).", "By the fitted force constants, the lowest optical mode at Γ is 57 cm⁻¹, moving the atoms mostly along c, with 65% of its kinetic energy on In and 23% on F; and the lowest mode of the waves that double the cell, at A, is 37 cm⁻¹, moving the atoms mostly perpendicular to c, with 54% of its kinetic energy on F, 23% on V and 23% on Cr. Under 40 cm⁻¹ the fit can be off by tens of cm⁻¹, and can hide a weak instability. A mode can be low because its atoms are heavy, so these shares needn't show which atom is held most loosely.", "A separate calculation of its harmonic spectrum, by frozen waves, found no imaginary mode at its own wavevectors.", "The remaining notes are on the crystal's structure and ground state.", "The magnetic order is undecided, since the lowest states are too close to rank with confidence.", "The gap depends on the order: in r²SCAN+U and on the same k-points, another state, with opposed spins and no net moment, has a gap that is 0.16 eV wider."]}, "run_times": {"this_property": ["Drawing of randomly displaced supercells: 1 s on 4 vCPUs (Intel Xeon).", "r²SCAN+U single point, 158 runs (spin-polarised): from 6 s (27 atoms, 12 k-points) to 67 s (45 atoms, 9 k-points) on 16 vCPUs, summing to 56 min.", "r²SCAN+U single point, 4 runs (27 atoms, spin-polarised): from 40 s (2×2×2 k-mesh) to 52 s (9 k-points) on 4 vCPUs (Intel Xeon), summing to 3.0 min.", "PBEsol+U single point (9 atoms, 81 k-points, spin-polarised): 13 s on 4 vCPUs (Intel Xeon).", "PBEsol+U relaxation (9 atoms, 81 k-points, spin-polarised, 6 steps): 32 s on 4 vCPUs (Intel Xeon).", "PBEsol+U relaxation (9 atoms, 7×7×7 k-mesh, spin-polarised, 2 steps): 6 s on 16 vCPUs (AMD EPYC).", "PBEsol+U single point with band energies, 3 runs (9 atoms, 7×7×7 k-mesh, spin-polarised): from 40 s (bands at 25 k-points) to 56 s (bands at 63 k-points) on 4 vCPUs (Intel Xeon), summing to 2.3 min.", "PBEsol+U DFPT permittivity and Born charges with their ground state (9 atoms, 192 k-points, further k-points of its own for the field's response, spin-polarised): 13 s on 16 vCPUs (AMD EPYC).", "phono3py and FourPhonon, phonon Boltzmann transport with three-phonon scattering and randomly sampled four-phonon processes, after a fit of force constants to given forces (9 atoms, 1,089 three-phonon q-points): 4.0 min on 16 vCPUs (AMD EPYC).", "Together these used 16 vCPU-hours."]}}